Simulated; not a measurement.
{"formula": "Pt3Se4", "space_group": "Fd-3m", "property": "relaxed structure and formation energy", "method": {"name": "r²SCAN", "program": "our DFT code", "known_error": "On compounds other than oxides and halides in our tests, it missed measured formation enthalpies by 0.06 eV per atom and volumes by 1.6% on average. Its competing phases and elements may have used any of our builds. Put on one zero, their energies agreed within 0.13 meV per atom in nine of ten, but about one magnetic run in fifty ended in another state."}, "notes": ["A learned potential took the relaxation's first steps, and DFT finished it. No distortion of lower symmetry was looked for, except any that an order of spins or orbitals brings, so the crystal may be unstable against one.", "The values with spin–orbit coupling rest on a further run, with no atom moved. All the others leave it out. In our tests on six compounds, our DFT code and VASP differed by 0.01 eV per atom on average in the coupling's effect on the formation energy.", "The hull is built from a list of measured and predicted phases of these elements, in the same method. Most of those were relaxed by a learned potential and then loosely by DFT, which in a few left the potential's cell as it was.", "In our tests the cohesive energies of 22 transition metals missed by 0.4 eV per atom on average, and a compound carries its elements' errors in proportion.", "The states at the Fermi level are averaged over about 0.1 eV.", "A label such as Pt1 counts that element's sites, in the structure's order.", "The formation energy is relative to fcc Pt and trigonal Se."], "values": {"formation_energy_eV_per_atom": -0.336, "energy_above_hull_meV_per_atom": 86, "cohesive_energy_eV_per_atom": 4.21, "band_gap_eV": 0.0, "states_at_fermi_level_per_eV_per_atom": 0.27, "unenhanced_sommerfeld_coefficient_mJ_per_K2_per_mol_of_atoms": 0.64, "density_g_per_cm3": 10.27, "volume_Å3_per_atom": 20.82, "magnetic_order": "none", "formation_energy_with_spin_orbit_eV_per_atom": -0.317, "band_gap_with_spin_orbit_eV": 0.0, "states_at_fermi_level_with_spin_orbit_per_eV_per_atom": 0.28, "dimensions_of_bonding": 3, "is_polar": false, "nearest_neighbours_Å": {"Pt–Se": 2.46}, "neighbours": {"Pt1": "4 Se at 2.46 Å [PtSe₄ tetrahedron]", "Pt2": "6 Se at 2.53 Å [PtSe₆ octahedron, angles 85 to 95°]", "Se": "4 Pt (1 at 2.46 and 3 at 2.53 Å)"}, "shortest_distances_of_other_pairs_Å": {"Pt–Pt": 3.72}, "lowest_mixture_of_other_formulas": [{"formula": "PtSe2", "space_group": "P-3m1", "share_of_atoms": 0.571, "formation_energy_eV_per_atom": -0.458, "structure_is_from": "the Materials Project"}, {"formula": "Pt5Se4", "space_group": "P2_1/c", "share_of_atoms": 0.429, "formation_energy_eV_per_atom": -0.375, "structure_is_from": "the Materials Project"}], "energy_above_that_mixture_meV_per_atom": 86}, "structure": {"origin_choice": 2, "cell": {"a": 10.526}, "sites": [["Pt", "8a", 0.125, 0.125, 0.125], ["Pt", "16d", 0.5, 0.5, 0.5], ["Se", "32e", 0.2599, 0.2599, 0.2599]], "relaxed_in": "r²SCAN", "before_relaxation": {"source": "a guess, made by putting other elements into another crystal's structure, and relaxing or resizing it with learned potentials", "space_group": "Fd-3m", "origin_choice": 2, "cell": {"a": 10.542}, "sites": [["Pt", "8a", 0.125, 0.125, 0.125], ["Pt", "16d", 0.5, 0.5, 0.5], ["Se", "32e", 0.2596, 0.2596, 0.2596]]}}, "notes_on_the_results": {"notes": ["Through its 4 Se, Pt1 shares corners with 12 Pt (Pt–Se–Pt 122°). Through its 6 Se, Pt2 shares edges with 6 Pt, and corners with 6 Pt (Pt–Se–Pt 122°).", "Another structure of this formula, one built by analogy with a form of Pt₃Te₄, in space group R-3m, lies 58 meV per atom below the crystal. That structure has a formation energy of −0.394 eV per atom and 20.6 Å³ per atom, and is listed with 7 atoms in its primitive cell. On its own mesh of k-points, that structure's gap is zero in r²SCAN.", "The relaxed crystal is itself among the listed phases, one built by analogy with a form of Ni₃Se₄.", "No lower state came from starting with parallel spins.", "It has no gap, as the valence and conduction bands overlap, by at least 0.61 eV.", "With spin–orbit coupling it has no gap, as the valence and conduction bands overlap by at least 0.61 eV. Without it there is none, as they overlap by at least 0.61 eV. The two overlaps come from different k-points, so a change in them needn't all be the coupling's."]}, "run_times": {"relaxation_and_ground_state": ["The learned potential PET-MAD, first guess at the structure, which DFT may not use (14 atoms): 13 s on 4 vCPUs (AMD EPYC).", "Our DFT code, r²SCAN single point, 5 runs (14 atoms): from 8 s (5×5×5 k-mesh, light settings) to 14 s (7×7×7 k-mesh) on 4 vCPUs (AMD EPYC), summing to 56 s.", "Our DFT code, r²SCAN relaxation (14 atoms, 5×5×5 k-mesh, 4 steps): 18 s on 4 vCPUs (AMD EPYC).", "Our DFT code, r²SCAN single point with band energies, 2 runs (14 atoms, 6×6×6 k-mesh): 11 s (bands at 47 k-points) and 18 s (bands at 110 k-points) on 16 vCPUs (AMD EPYC).", "Our DFT code, r²SCAN single point with band energies (14 atoms, 6×6×6 k-mesh, bands at 13 k-points): 18 s on 4 vCPUs (AMD EPYC).", "Our DFT code, r²SCAN single point with density of states (14 atoms, 4×4×4 k-mesh, 8×8×8 k-mesh for the density of states): 14 s on 4 vCPUs (AMD EPYC).", "Our DFT code, r²SCAN+SOC single point with density of states (14 atoms, 4×4×4 k-mesh, 8×8×8 k-mesh for the density of states): 15 s on 16 vCPUs (AMD EPYC).", "Our DFT code, r²SCAN+SOC single point with band energies (14 atoms, 4×4×4 k-mesh, bands at 9 k-points): 12 s on 16 vCPUs (AMD EPYC).", "Together these used 23 vCPU-minutes."]}}